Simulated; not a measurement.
{"formula": "Sc5PSe4", "space_group": "I4/m", "property": "band gap", "method": {"name": "HSE06, without phonons or spin–orbit coupling", "program": "dft", "known_error": "In our tests HSE06 closed several narrow gaps, of up to 0.3 eV, and an optical one of 0.75 eV. A zero can also be false where the real crystal has a lower symmetry."}, "notes": ["The calculation keeps the crystal's symmetry, so it could miss a gap that needs orbitals or charges to order, or atoms to pair."], "values": {"band_gap_eV": 0.0}, "structure": {"cell": {"a": 8.632, "c": 5.414}, "sites": [["Sc", "2a", 0, 0, 0], ["Sc", "8h", 0.224, 0.4076, 0], ["P", "2b", 0, 0, 0.5], ["Se", "8h", 0.0957, 0.6969, 0]], "relaxed_in": "r²SCAN", "starting_structure": "a calculated one from the Alexandria database"}, "ground_state": {"method": "r²SCAN", "program": "dft", "energy_above_hull_meV_per_atom": 13, "band_gap_eV": 0.0, "magnetic_order": "none"}, "run_times": {"this_property": ["HSE06 single point with band energies (10 atoms, 5×5×5 k-mesh, bands at 10 k-points): 4.4 min on 16 vCPUs (Intel Xeon)."]}}